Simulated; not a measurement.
{"formula": "Zr2Fe3Rh", "space_group": "P6_3/mmc", "property": "magnetic ground state among collinear orders", "method": {"name": "r²SCAN", "program": "dft", "known_error": "On metals of V to Ni other than oxides and halides in our tests, it told rightly whether a magnet has a net moment or is an antiferromagnet in 82 of 96, made strong magnets' net moments 14% too large on average, and gave moments to 13 of 22 that have no magnetic order. Its competing phases and elements may have used any of our builds. Put on one zero, their energies agreed within 0.13 meV per atom in nine of ten, but about one magnetic run in fifty ended in another state."}, "notes": ["The moments are spins alone, and a site's is that within a sphere whose radius is about 0.4 of its atom's shortest bond.", "r²SCAN puts the magnetic metals Cr, Fe and Co too low in energy beside many of their compounds, so one that has been made can seem unstable, most of all where that element is among its competing phases.", "Plain r²SCAN's moments in the antiferromagnetic metals that we tested were about right where the measured ones are large, but 1 to 2 μB too high where those are about 2 μB or less. Plain r²SCAN also gives moments, small or large, to many metals that have no magnetic order."], "caution": "Some of these results are doubtful; see the notes after them.", "values": {"magnetic_order": "antiferromagnetic", "kind_of_order_is_decided_in_this_method": true, "net_moment_μB_per_formula_unit": 0.0, "site_moments_μB": {"Zr": [0.17, -0.17], "Fe": [2.58, -2.58]}, "list_of_orders": [{"order": "parallel spins on Fe with Zr opposed", "energy_meV_per_magnetic_atom": 0}, {"order": "spins opposed in none of the Fe–Fe pairs at 2.46 Å, none at 2.57 Å and half at 4.49 Å", "energy_meV_per_magnetic_atom": 0.3}, {"order": "the ground state's order (spins opposed in none of the Fe–Fe pairs at 2.46 Å, none at 2.57 Å and all at 4.49 Å)", "energy_meV_per_magnetic_atom": 1.4}, {"order": "spins opposed in none of the Fe–Fe pairs at 2.46 Å, 2/3 at 2.57 Å and 2/3 at 4.49 Å", "energy_meV_per_magnetic_atom": 61}]}, "structure": {"cell": {"a": 4.996, "c": 8.451}, "sites": [["Zr", "4f", "1/3", "2/3", 0.064], ["Fe", "6h", 0.8278, 0.6556, 0.25], ["Rh", "2a", 0, 0, 0]], "relaxed_in": "r²SCAN", "starting_structure": "a calculated one from the Alexandria database"}, "ground_state": {"method": "r²SCAN", "program": "dft", "energy_above_hull_meV_per_atom": 71}, "notes_on_the_results": {"notes": ["By their coarse meshes of k-points, the list's energies can be several meV off.", "Spins are parallel out to 4.33 Å, and opposed in all of the Fe–Fe pairs at 4.48 Å and in none at 5.00 Å. The spins form alternating (001) layers, 4.2 Å apart.", "This is the lowest state found from 16 collinear starts. The list's distances and energies, per Fe, are from rougher runs with fewer k-points, on the structure relaxed from parallel spins. With the two compared states relaxed and with the full k-points, this state lies 5.8 meV per Fe below the state whose large Fe spins are parallel. The list leaves out further states, from +80 up."]}}